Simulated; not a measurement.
{"formula": "KHTeOF4", "space_group": "P2_1", "property": "electric field gradients and quadrupole couplings", "method": {"name": "r²SCAN", "program": "dft", "known_error": "In our tests on 74 crystals, 83 quadrupole couplings of various elements lay typically 10% from the measured ones, and within 25% four times in five, though small ones can be far off."}, "notes": ["The gradients are for atoms at rest. Vzz is the tensor's principal value of largest size. A coupling is the size of eQVzz/h, for the isotope's tabulated quadrupole moment Q (Stone, IAEA, INDC(NDS)-0833, 2021). A site's number counts its element's sites in the structure's order.", "Spin–orbit coupling is left out, which can move the gradients at and beside Te. In our tests it moved some heavy elements' by next to nothing, and Bi's in Bi₂Se₃ by over half.", "Our tests had no ²H. Where water or a CH₃, NH₃ or NH₄ group turns, a measured coupling is an average, and can be far smaller.", "The remaining notes are on the crystal's structure and ground state.", "The gap of a halide in r²SCAN is typically 25 to 35% too narrow, by our tests."], "caution": "Some of these results are doubtful; see the notes after them.", "structure": {"cell": {"a": 4.965, "b": 6.824, "c": 7.575, "beta": 105.94}, "sites": [["K", "2a", 0.1686, 0, 0.2911], ["H", "2a", 0.25, 0.4582, 0.3713], ["Te", "2a", 0.4436, 0.9358, 0.8294], ["O", "2a", 0.4304, 0.393, 0.3844], ["F", "2a", 0.0866, 0.0158, 0.6321], ["F", "2a", 0.1722, 0.3418, 0.0387], ["F", "2a", 0.3389, 0.6509, 0.7809], ["F", "2a", 0.4009, 0.7038, 0.179]], "relaxed_in": "r²SCAN", "starting_structure": "a calculated one from the Materials Project"}, "values": {"sites": {"K": {"Vzz_1e21_V_per_m2": 1.8, "asymmetry": 0.52, "Vzz_axis": "at 78° to its shortest bond (to F)", "isotope": "39K", "quadrupole_coupling_size_MHz": 2.62, "highest_NQR_line_MHz": 1.37}, "H": {"Vzz_1e21_V_per_m2": 3.48, "asymmetry": 0.11, "isotope": "2H", "quadrupole_coupling_size_MHz": 0.241, "highest_NQR_line_MHz": 0.187}, "Te": {"Vzz_1e21_V_per_m2": -57.7, "asymmetry": 0.06}, "O": {"Vzz_1e21_V_per_m2": -13.1, "asymmetry": 0.92, "isotope": "17O", "quadrupole_coupling_size_MHz": 8.13, "highest_NQR_line_MHz": 2.18}, "F1": {"Vzz_1e21_V_per_m2": 10.5, "asymmetry": 0.16}, "F2": {"Vzz_1e21_V_per_m2": 11.8, "asymmetry": 0.14}, "F3": {"Vzz_1e21_V_per_m2": 11.1, "asymmetry": 0.26}, "F4": {"Vzz_1e21_V_per_m2": 11.8, "asymmetry": 0.09}}}, "ground_state": {"method": "r²SCAN", "program": "dft", "energy_above_hull_meV_per_atom": 0, "magnetic_order": "none"}, "notes_on_the_results": {"notes": ["Where the asymmetry is near 1, Vzz's sign and axis say little.", "The remaining notes are on the crystal's structure and ground state.", "The crystal's relaxation moved far from the starting structure."]}, "run_times": {"this_property": ["r²SCAN single point with electric field gradients (16 atoms, 144 k-points): 29 s on 4 vCPUs (AMD EPYC)."]}}